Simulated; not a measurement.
{"material": "amorphous Al₂Hf₂O₇ on AlGaAs₂", "family": "amorphous insulators on silicon, germanium and other cubic channels", "design": {"channel": "AlGaAs2", "host": "Hf", "guest": "Al", "share": 0.5, "nitrogen": 0}, "what": "one periodic stack of amorphous Al₂Hf₂O₇ and AlGaAs₂(001), with two interfaces", "formula": "Al50Ga24Hf26As40O103", "method": "A stack is periodic, with two abrupt interfaces on AlGaAs₂(001), and has no native oxide, interlayer, hydrogen or fixed charge. Both of the channel's faces end in Al and Ga. The insulator has just enough extra anions to take the electrons of the faces' cut bonds. The channel is an unstrained, ordered cell of eight atoms, and not a random alloy. The insulator was melted and quenched between the faces by the learned potential PET-MAD, with every mass set to 25 u, under restraints that keep the channel whole, its back bonds free of anions, the anions apart and the film unpolarised. Then r²SCAN relaxed it for up to about eight steps at one k-point, with the channel's inner planes held, and lined up the two sides by the potentials at their atoms. The insulator's edges are medians over 6 cells of the glass alone, which PET-MAD quenched and r²SCAN relaxed. They are from PBE0 with 1/ε∞ of exact exchange, in one snapshot of PET-MAD's zero-point and 300 K vibrations. The channel's edges are HSE06's at r²SCAN's lattice, with the valence edge raised as spin–orbit coupling raises r²SCAN's. The code is our DFT code, but for the channel's lattice and spin–orbit shift and the glass's ε∞, which are VASP's.", "check_against_measurements": {"summary": "This method failed its check, against internal photoemission from one group on 12 channels and photoemission from seven groups on silicon. Between channels, a change in the insulator's conduction edge over the channel's valence edge was 0.68 eV off (root mean square), where 0.5 was allowed and predicting no change gives 0.70. A change of insulator was 0.69 eV off for electrons, against 0.64, and 0.87 for holes, against 0.92. Without silica, both were about twice as far off as predicting no change. Against internal photoemission, the conduction edges of insulators other than silica lay 0.5 eV too low on silicon, on average, and 0.5 eV too high on germanium. Barriers for holes were 0.7 eV too high on average, and Al₂O₃'s and HfO₂'s on silicon 0.9 to 2.3 eV too high. Nine of the alloy channels weren't compared, SiGe among them. The channel's gap, which the barrier for electrons subtracts, is unchecked, as are the density, the permittivity and the bonds.", "properties": {}}, "caveats": ["The potential feels no long-range field, and it sets where the ions near the interface end up, and so the interface's dipole. Melting eight pairs again in r²SCAN moved their mean barriers by up to 0.7 eV, and the standard errors leave that out.", "A stack has a gap if r²SCAN gives it over 0.3 eV at its one k-point. The others are averaged in, and the mean is unsound if they are the majority.", "By our own rule, a cell is partly crystallised if its cations' strongest Bragg peak is over half a perfect crystal's. Glassy ones have 0.15 to 0.4 of it, and some lie between.", "The hybrid's gaps of these glasses can miss those of real films by about 2 eV either way. Silica's is 9.9 eV against a measured 8.9 (Afanas'ev and Stesmans, 2000)."], "this_stack": {"electron_barrier_ev": 2.09, "hole_barrier_ev": 2.816, "r2scan_gap_at_one_k_point_ev": 2.114}, "mean_of_all_stacks": {"electron_barrier_ev": 1.579, "hole_barrier_ev": 3.327, "percent_with_a_gap": 100.0}, "partly_crystallised": false, "strongest_bragg_peak_of_the_cations": 0.179, "mean_atom_of_the_channel_faces": {"bonds_to_insulator_anions": 2.062, "bonds_to_insulator_cations": 0.188, "bonds_along_the_face": 0.0, "share_with_under_four_bonds": 0.0}, "largest_force_left_ev_angstrom": 0.07, "quench_ps": 13.8, "structure_from_learned_potential": {"lattice_angstrom": [[11.347, 0.0, 0.0], [0.0, 11.347, 0.0], [0.0, 0.0, 31.152]], "sites_fractional": [["Al", 0.0229, 0.0318, 0.4567], ["Ga", 0.2558, 0.2328, 0.441], ["Al", 0.0372, 0.5198, 0.4575], ["Ga", 0.2563, 0.7411, 0.447], ["Al", 0.5431, 0.0221, 0.4661], ["Ga", 0.7329, 0.2433, 0.4621], ["Al", 0.5009, 0.5455, 0.46], ["Ga", 0.7243, 0.7451, 0.4647], ["As", 0.1301, 0.3787, 0.4068], ["As", 0.3997, 0.1103, 0.4097], ["As", 0.126, 0.8824, 0.4117], ["As", 0.3872, 0.6307, 0.4017], ["As", 0.6196, 0.3882, 0.4184], ["As", 0.8758, 0.1376, 0.4129], ["As", 0.6336, 0.8844, 0.4131], ["As", 0.8718, 0.6238, 0.4195], ["Al", 0.9994, 0.253, 0.3642], ["Ga", 0.2547, 0.9993, 0.3646], ["Al", 0.997, 0.7499, 0.3681], ["Ga", 0.2542, 0.5029, 0.3617], ["Al", 0.5068, 0.2567, 0.3664], ["Ga", 0.7575, 0.0061, 0.3659], ["Al", 0.5121, 0.7634, 0.3631], ["Ga", 0.7507, 0.5002, 0.3687], ["As", 0.1246, 0.125, 0.3187], ["As", 0.3754, 0.375, 0.3187], ["As", 0.1246, 0.625, 0.3187], ["As", 0.3754, 0.875, 0.3187], ["As", 0.6246, 0.125, 0.3187], ["As", 0.8754, 0.375, 0.3187], ["As", 0.6246, 0.625, 0.3187], ["As", 0.8754, 0.875, 0.3187], ["Al", 0.0, 0.0, 0.2732], ["Ga", 0.25, 0.25, 0.2732], ["Al", 0.0, 0.5, 0.2732], ["Ga", 0.25, 0.75, 0.2732], ["Al", 0.5, 0.0, 0.2732], ["Ga", 0.75, 0.25, 0.2732], ["Al", 0.5, 0.5, 0.2732], ["Ga", 0.75, 0.75, 0.2732], ["As", 0.1246, 0.375, 0.2277], ["As", 0.3754, 0.125, 0.2277], ["As", 0.1246, 0.875, 0.2277], ["As", 0.3754, 0.625, 0.2277], ["As", 0.6246, 0.375, 0.2277], ["As", 0.8754, 0.125, 0.2277], ["As", 0.6246, 0.875, 0.2277], ["As", 0.8754, 0.625, 0.2277], ["Al", 0.0, 0.25, 0.1821], ["Ga", 0.25, 0.0, 0.1821], ["Al", 0.0, 0.75, 0.1821], ["Ga", 0.25, 0.5, 0.1821], ["Al", 0.5, 0.25, 0.1821], ["Ga", 0.75, 0.0, 0.1821], ["Al", 0.5, 0.75, 0.1821], ["Ga", 0.75, 0.5, 0.1821], ["As", 0.1246, 0.125, 0.1366], ["As", 0.3754, 0.375, 0.1366], ["As", 0.1246, 0.625, 0.1366], ["As", 0.3754, 0.875, 0.1366], ["As", 0.6246, 0.125, 0.1366], ["As", 0.8754, 0.375, 0.1366], ["As", 0.6246, 0.625, 0.1366], ["As", 0.8754, 0.875, 0.1366], ["Al", 0.0089, 0.9964, 0.0881], ["Ga", 0.2543, 0.2428, 0.0895], ["Al", 0.0052, 0.4928, 0.0936], ["Ga", 0.2494, 0.7562, 0.0902], ["Al", 0.5058, 0.9952, 0.091], ["Ga", 0.751, 0.246, 0.0893], ["Al", 0.5028, 0.4993, 0.0917], ["Ga", 0.7504, 0.7466, 0.091], ["As", 0.1198, 0.3658, 0.0456], ["As", 0.388, 0.1175, 0.0437], ["As", 0.1318, 0.8719, 0.0397], ["As", 0.3883, 0.636, 0.0473], ["As", 0.6146, 0.3684, 0.0451], ["As", 0.8865, 0.1262, 0.0425], ["As", 0.6215, 0.8651, 0.043], ["As", 0.8863, 0.6209, 0.0499], ["Al", 0.9817, 0.2739, 0.9916], ["Ga", 0.2847, 0.9776, 0.9965], ["Al", 0.0027, 0.7297, 0.9963], ["Ga", 0.2357, 0.5227, 0.0159], ["Al", 0.5077, 0.2306, 0.9923], ["Ga", 0.7787, 0.9686, 0.0065], ["Al", 0.4814, 0.7642, 0.9917], ["Ga", 0.7703, 0.4831, 0.0118], ["O", 0.2191, 0.1188, 0.5661], ["O", 0.1759, 0.645, 0.5682], ["O", 0.641, 0.1871, 0.9677], ["O", 0.8503, 0.3503, 0.9808], ["O", 0.0114, 0.1916, 0.6691], ["O", 0.9685, 0.6547, 0.6527], ["Hf", 0.7882, 0.3081, 0.6589], ["O", 0.476, 0.1923, 0.7264], ["O", 0.5487, 0.5978, 0.6765], ["O", 0.2571, 0.1038, 0.713], ["O", 0.7625, 0.8095, 0.5162], ["O", 0.8453, 0.4679, 0.7997], ["O", 0.6677, 0.2461, 0.7775], ["O", 0.3604, 0.9568, 0.6044], ["O", 0.2798, 0.2937, 0.7902], ["O", 0.9529, 0.7026, 0.9406], ["O", 0.3759, 0.7648, 0.8529], ["Al", 0.0594, 0.3001, 0.7078], ["O", 0.0357, 0.2226, 0.5397], ["Hf", 0.5322, 0.7501, 0.6383], ["O", 0.9599, 0.0339, 0.5915], ["O", 0.6253, 0.1383, 0.4879], ["O", 0.208, 0.3458, 0.7103], ["Hf", 0.3525, 0.1433, 0.8963], ["O", 0.0268, 0.9715, 0.9301], ["O", 0.0996, 0.8217, 0.8148], ["Hf", 0.2719, 0.4549, 0.759], ["O", 0.7605, 0.1585, 0.6989], ["O", 0.7503, 0.9795, 0.9429], ["O", 0.8437, 0.8235, 0.867], ["Hf", 0.0619, 0.0405, 0.7087], ["Al", 0.3997, 0.3604, 0.5283], ["Al", 0.5934, 0.5743, 0.9215], ["Al", 0.2331, 0.659, 0.619], ["O", 0.3884, 0.6482, 0.6261], ["O", 0.1395, 0.021, 0.6404], ["O", 0.0491, 0.338, 0.8427], ["O", 0.2297, 0.5166, 0.6441], ["O", 0.0523, 0.1959, 0.7505], ["Hf", 0.2671, 0.8821, 0.8174], ["Al", 0.1229, 0.3267, 0.8949], ["Hf", 0.4286, 0.3717, 0.8323], ["O", 0.8879, 0.8507, 0.9924], ["O", 0.0523, 0.2323, 0.9437], ["Al", 0.0995, 0.6924, 0.7766], ["O", 0.7379, 0.5299, 0.9553], ["O", 0.9528, 0.4084, 0.7003], ["O", 0.4212, 0.1854, 0.8382], ["O", 0.591, 0.8521, 0.858], ["O", 0.5145, 0.783, 0.5718], ["O", 0.217, 0.64, 0.8941], ["O", 0.5968, 0.3804, 0.8473], ["O", 0.395, 0.4888, 0.4955], ["O", 0.8228, 0.3973, 0.8884], ["O", 0.9706, 0.8992, 0.6734], ["Al", 0.8126, 0.6199, 0.7784], ["Hf", 0.7158, 0.3367, 0.9354], ["O", 0.0584, 0.458, 0.9214], ["O", 0.8706, 0.1977, 0.8069], ["Al", 0.687, 0.5355, 0.6868], ["O", 0.8266, 0.284, 0.5958], ["O", 0.4, 0.8179, 0.6871], ["O", 0.5432, 0.3408, 0.5455], ["O", 0.9364, 0.7139, 0.7833], ["Hf", 0.5867, 0.0894, 0.6772], ["O", 0.6257, 0.9989, 0.7347], ["O", 0.4801, 0.1339, 0.571], ["O", 0.6991, 0.7137, 0.6261], ["Hf", 0.2931, 0.9492, 0.6667], ["Al", 0.166, 0.5635, 0.9362], ["O", 0.5332, 0.7123, 0.9416], ["Hf", 0.5846, 0.8823, 0.7848], ["O", 0.7114, 0.6262, 0.8871], ["O", 0.9676, 0.5871, 0.8553], ["O", 0.1439, 0.1244, 0.4683], ["O", 0.4093, 0.1128, 0.6562], ["O", 0.9513, 0.9796, 0.5008], ["O", 0.4135, 0.2539, 0.9479], ["O", 0.2881, 0.4808, 0.9604], ["O", 0.937, 0.997, 0.7543], ["Hf", 0.2287, 0.5597, 0.5202], ["O", 0.6664, 0.3857, 0.7038], ["Hf", 0.3467, 0.1325, 0.7743], ["Al", 0.0227, 0.9118, 0.6198], ["Al", 0.3369, 0.6162, 0.8626], ["O", 0.4199, 0.3757, 0.675], ["O", 0.3896, 0.8713, 0.9674], ["Al", 0.709, 0.7502, 0.8547], ["O", 0.2535, 0.2487, 0.629], ["O", 0.7513, 0.9587, 0.8009], ["O", 0.5126, 0.7501, 0.7582], ["Al", 0.3329, 0.247, 0.6822], ["Hf", 0.5325, 0.9655, 0.5743], ["O", 0.6434, 0.2144, 0.6325], ["O", 0.162, 0.1673, 0.8785], ["O", 0.8718, 0.5341, 0.5605], ["Hf", 0.0711, 0.17, 0.6043], ["O", 0.9884, 0.0214, 0.8427], ["Hf", 0.8908, 0.5566, 0.9076], ["O", 0.3204, 0.9686, 0.8755], ["O", 0.286, 0.42, 0.5624], ["O", 0.4972, 0.924, 0.5076], ["O", 0.2471, 0.0714, 0.9495], ["Hf", 0.8489, 0.9345, 0.5468], ["O", 0.51, 0.0399, 0.9119], ["O", 0.9296, 0.8128, 0.5874], ["Hf", 0.6607, 0.223, 0.562], ["O", 0.5731, 0.67, 0.4844], ["O", 0.1492, 0.6248, 0.4653], ["Hf", 0.0546, 0.1619, 0.8158], ["Al", 0.9464, 0.564, 0.698], ["Al", 0.5659, 0.3189, 0.7401], ["O", 0.0579, 0.3588, 0.6024], ["O", 0.4661, 0.4049, 0.7694], ["Hf", 0.8933, 0.8739, 0.9265], ["Al", 0.3455, 0.1218, 0.6006], ["Al", 0.3971, 0.4092, 0.929], ["O", 0.8004, 0.5957, 0.7221], ["O", 0.0623, 0.4589, 0.509], ["Al", 0.4774, 0.7661, 0.5161], ["O", 0.4195, 0.9649, 0.7889], ["O", 0.5572, 0.423, 0.9419], ["Al", 0.1094, 0.0949, 0.9259], ["Al", 0.3945, 0.5262, 0.6673], ["O", 0.3324, 0.7218, 0.5019], ["O", 0.1262, 0.6262, 0.9869], ["O", 0.0659, 0.6592, 0.7209], ["O", 0.1128, 0.5273, 0.7846], ["O", 0.784, 0.4912, 0.6451], ["Hf", 0.9244, 0.8868, 0.8096], ["O", 0.3282, 0.5196, 0.8187], ["O", 0.1641, 0.8918, 0.7127], ["Al", 0.208, 0.3953, 0.611], ["O", 0.2617, 0.7437, 0.7721], ["O", 0.3397, 0.5798, 0.7185], ["O", 0.7084, 0.7163, 0.8006], ["Al", 0.6543, 0.0897, 0.9222], ["O", 0.2957, 0.3437, 0.8884], ["Al", 0.0672, 0.7767, 0.6842], ["Hf", 0.7764, 0.0996, 0.7611], ["Al", 0.9996, 0.4744, 0.8194], ["O", 0.4482, 0.5317, 0.8905], ["Hf", 0.453, 0.8674, 0.8999], ["Hf", 0.7549, 0.3222, 0.8306], ["Hf", 0.85, 0.6507, 0.6057], ["Al", 0.3783, 0.7246, 0.7344], ["O", 0.203, 0.0503, 0.7991], ["O", 0.7, 0.0345, 0.5635], ["O", 0.7893, 0.2936, 0.5159], ["O", 0.2997, 0.2642, 0.4997], ["O", 0.714, 0.2023, 0.8897], ["O", 0.1663, 0.7918, 0.6389], ["Al", 0.1733, 0.185, 0.519], ["O", 0.5806, 0.9408, 0.6397], ["Hf", 0.9321, 0.3734, 0.5502]]}, "structure_after_r2scan": {"lattice_angstrom": [[11.347, 0.0, 0.0], [0.0, 11.347, 0.0], [0.0, 0.0, 31.152]], "sites_fractional": [["Al", 0.0139, 0.0274, 0.4557], ["Ga", 0.2481, 0.2297, 0.4412], ["Al", 0.0302, 0.5161, 0.4562], ["Ga", 0.2484, 0.7377, 0.447], ["Al", 0.5354, 0.0179, 0.4651], ["Ga", 0.725, 0.24, 0.4614], ["Al", 0.4925, 0.5402, 0.4593], ["Ga", 0.7161, 0.7397, 0.4643], ["As", 0.1257, 0.3758, 0.4064], ["As", 0.3936, 0.1099, 0.4097], ["As", 0.1217, 0.8801, 0.4115], ["As", 0.3807, 0.6296, 0.4016], ["As", 0.6153, 0.3864, 0.4178], ["As", 0.8693, 0.1362, 0.4123], ["As", 0.6298, 0.881, 0.4126], ["As", 0.8663, 0.6226, 0.4191], ["Al", 0.996, 0.2497, 0.3639], ["Ga", 0.2518, 0.9973, 0.3646], ["Al", 0.9946, 0.7475, 0.3678], ["Ga", 0.2511, 0.4999, 0.3617], ["Al", 0.5038, 0.2547, 0.3664], ["Ga", 0.7544, 0.0031, 0.3656], ["Al", 0.5086, 0.7602, 0.3632], ["Ga", 0.7482, 0.4986, 0.3682], ["As", 0.1246, 0.125, 0.3187], ["As", 0.3754, 0.375, 0.3187], ["As", 0.1246, 0.625, 0.3187], ["As", 0.3754, 0.875, 0.3187], ["As", 0.6246, 0.125, 0.3187], ["As", 0.8754, 0.375, 0.3187], ["As", 0.6246, 0.625, 0.3187], ["As", 0.8754, 0.875, 0.3187], ["Al", 0.0, 0.0, 0.2732], ["Ga", 0.25, 0.25, 0.2732], ["Al", 0.0, 0.5, 0.2732], ["Ga", 0.25, 0.75, 0.2732], ["Al", 0.5, 0.0, 0.2732], ["Ga", 0.75, 0.25, 0.2732], ["Al", 0.5, 0.5, 0.2732], ["Ga", 0.75, 0.75, 0.2732], ["As", 0.1246, 0.375, 0.2277], ["As", 0.3754, 0.125, 0.2277], ["As", 0.1246, 0.875, 0.2277], ["As", 0.3754, 0.625, 0.2277], ["As", 0.6246, 0.375, 0.2277], ["As", 0.8754, 0.125, 0.2277], ["As", 0.6246, 0.875, 0.2277], ["As", 0.8754, 0.625, 0.2277], ["Al", 0.0, 0.25, 0.1821], ["Ga", 0.25, 0.0, 0.1821], ["Al", 0.0, 0.75, 0.1821], ["Ga", 0.25, 0.5, 0.1821], ["Al", 0.5, 0.25, 0.1821], ["Ga", 0.75, 0.0, 0.1821], ["Al", 0.5, 0.75, 0.1821], ["Ga", 0.75, 0.5, 0.1821], ["As", 0.1246, 0.125, 0.1366], ["As", 0.3754, 0.375, 0.1366], ["As", 0.1246, 0.625, 0.1366], ["As", 0.3754, 0.875, 0.1366], ["As", 0.6246, 0.125, 0.1366], ["As", 0.8754, 0.375, 0.1366], ["As", 0.6246, 0.625, 0.1366], ["As", 0.8754, 0.875, 0.1366], ["Al", 0.005, 0.9992, 0.0878], ["Ga", 0.2514, 0.2452, 0.0897], ["Al", 0.0024, 0.4949, 0.0929], ["Ga", 0.246, 0.7585, 0.0903], ["Al", 0.5026, 0.9973, 0.0904], ["Ga", 0.7485, 0.2477, 0.0893], ["Al", 0.4992, 0.5017, 0.0913], ["Ga", 0.7472, 0.7491, 0.0909], ["As", 0.115, 0.3662, 0.0448], ["As", 0.3808, 0.1189, 0.0433], ["As", 0.1247, 0.8718, 0.0394], ["As", 0.3821, 0.6376, 0.0466], ["As", 0.6084, 0.3676, 0.0448], ["As", 0.8811, 0.128, 0.0414], ["As", 0.6154, 0.8648, 0.042], ["As", 0.8799, 0.622, 0.0494], ["Al", 0.9742, 0.2774, 0.9909], ["Ga", 0.2751, 0.9801, 0.996], ["Al", 0.992, 0.7311, 0.9951], ["Ga", 0.2267, 0.527, 0.0153], ["Al", 0.4973, 0.2325, 0.9918], ["Ga", 0.7711, 0.9711, 0.0056], ["Al", 0.4718, 0.7659, 0.9907], ["Ga", 0.7611, 0.4856, 0.0112], ["O", 0.2067, 0.1117, 0.5651], ["O", 0.1635, 0.6401, 0.5664], ["O", 0.6296, 0.1883, 0.9667], ["O", 0.8428, 0.3535, 0.9798], ["O", 0.9974, 0.1875, 0.6679], ["O", 0.9498, 0.6506, 0.6528], ["Hf", 0.7743, 0.3049, 0.6583], ["O", 0.4554, 0.1938, 0.7253], ["O", 0.5327, 0.5947, 0.6757], ["O", 0.2418, 0.0988, 0.712], ["O", 0.7519, 0.8035, 0.5157], ["O", 0.8292, 0.466, 0.7991], ["O", 0.65, 0.2416, 0.7774], ["O", 0.348, 0.9518, 0.6043], ["O", 0.2587, 0.2925, 0.7901], ["O", 0.9417, 0.7033, 0.9394], ["O", 0.3589, 0.7646, 0.8528], ["Al", 0.0445, 0.2956, 0.7069], ["O", 0.0237, 0.217, 0.5385], ["Hf", 0.5166, 0.7471, 0.6376], ["O", 0.9496, 0.0272, 0.5896], ["O", 0.6182, 0.1339, 0.4861], ["O", 0.1935, 0.3411, 0.7092], ["Hf", 0.3395, 0.144, 0.8959], ["O", 0.017, 0.9703, 0.9287], ["O", 0.0824, 0.8207, 0.8139], ["Hf", 0.2535, 0.4527, 0.7586], ["O", 0.7454, 0.1559, 0.6982], ["O", 0.7403, 0.982, 0.942], ["O", 0.8267, 0.8244, 0.8665], ["Hf", 0.0452, 0.0353, 0.7079], ["Al", 0.39, 0.3555, 0.5283], ["Al", 0.579, 0.5745, 0.9202], ["Al", 0.2168, 0.6559, 0.6176], ["O", 0.3723, 0.6468, 0.6252], ["O", 0.1261, 0.016, 0.6393], ["O", 0.0318, 0.337, 0.8428], ["O", 0.2134, 0.5147, 0.643], ["O", 0.0354, 0.1924, 0.7496], ["Hf", 0.2495, 0.8814, 0.8173], ["Al", 0.1083, 0.3255, 0.8945], ["Hf", 0.4122, 0.3733, 0.832], ["O", 0.8793, 0.8525, 0.9912], ["O", 0.0413, 0.2331, 0.9427], ["Al", 0.0828, 0.6914, 0.7763], ["O", 0.7258, 0.5315, 0.9549], ["O", 0.9378, 0.4042, 0.699], ["O", 0.4051, 0.1869, 0.8372], ["O", 0.5738, 0.851, 0.8568], ["O", 0.5022, 0.7791, 0.5709], ["O", 0.1992, 0.6381, 0.8925], ["O", 0.5811, 0.3815, 0.8445], ["O", 0.3864, 0.4813, 0.4941], ["O", 0.8071, 0.3981, 0.8877], ["O", 0.9552, 0.8964, 0.6719], ["Al", 0.7961, 0.6178, 0.7781], ["Hf", 0.7042, 0.3387, 0.9361], ["O", 0.0439, 0.4578, 0.9211], ["O", 0.8548, 0.1967, 0.8058], ["Al", 0.6698, 0.5299, 0.6867], ["O", 0.8165, 0.2801, 0.5954], ["O", 0.3825, 0.8145, 0.6866], ["O", 0.5346, 0.335, 0.5442], ["O", 0.9196, 0.7128, 0.7819], ["Hf", 0.573, 0.0862, 0.6761], ["O", 0.6065, 0.9989, 0.7338], ["O", 0.4662, 0.1279, 0.5692], ["O", 0.6831, 0.7104, 0.6249], ["Hf", 0.2785, 0.9479, 0.6667], ["Al", 0.152, 0.5634, 0.9356], ["O", 0.5187, 0.712, 0.9404], ["Hf", 0.566, 0.8827, 0.7843], ["O", 0.6956, 0.6253, 0.8859], ["O", 0.9499, 0.5871, 0.8545], ["O", 0.1345, 0.1208, 0.4671], ["O", 0.3964, 0.109, 0.6554], ["O", 0.9394, 0.9727, 0.4989], ["O", 0.4033, 0.255, 0.947], ["O", 0.2761, 0.4836, 0.9596], ["O", 0.9186, 0.9928, 0.753], ["Hf", 0.22, 0.5546, 0.5194], ["O", 0.6486, 0.3809, 0.7037], ["Hf", 0.3277, 0.1322, 0.7739], ["Al", 0.0108, 0.905, 0.6186], ["Al", 0.3204, 0.6159, 0.8617], ["O", 0.4023, 0.3739, 0.6705], ["O", 0.3796, 0.8735, 0.967], ["Al", 0.6928, 0.7501, 0.854], ["O", 0.2396, 0.2421, 0.628], ["O", 0.7333, 0.958, 0.8002], ["O", 0.496, 0.7504, 0.7573], ["Al", 0.3203, 0.2443, 0.6814], ["Hf", 0.5208, 0.9614, 0.5734], ["O", 0.6311, 0.2106, 0.631], ["O", 0.148, 0.1663, 0.8773], ["O", 0.8602, 0.5299, 0.5603], ["Hf", 0.0586, 0.1647, 0.6033], ["O", 0.9718, 0.0198, 0.8412], ["Hf", 0.8769, 0.5567, 0.9074], ["O", 0.3059, 0.9697, 0.8747], ["O", 0.2774, 0.4165, 0.5624], ["O", 0.4898, 0.9186, 0.5061], ["O", 0.2359, 0.0737, 0.9491], ["Hf", 0.8386, 0.9296, 0.5458], ["O", 0.4975, 0.0407, 0.9106], ["O", 0.9156, 0.8067, 0.5865], ["Hf", 0.6518, 0.2179, 0.5613], ["O", 0.565, 0.6648, 0.4833], ["O", 0.142, 0.6202, 0.4639], ["Hf", 0.0383, 0.1613, 0.8153], ["Al", 0.9304, 0.5601, 0.6982], ["Al", 0.5498, 0.3152, 0.7408], ["O", 0.0479, 0.3544, 0.601], ["O", 0.4466, 0.4009, 0.7686], ["Hf", 0.8822, 0.8749, 0.9256], ["Al", 0.3325, 0.1155, 0.5995], ["Al", 0.3834, 0.4097, 0.9285], ["O", 0.7838, 0.5907, 0.7218], ["O", 0.0519, 0.4546, 0.5077], ["Al", 0.4699, 0.7614, 0.5152], ["O", 0.4014, 0.9654, 0.7884], ["O", 0.5446, 0.4247, 0.9405], ["Al", 0.0979, 0.0947, 0.9252], ["Al", 0.3782, 0.5246, 0.6662], ["O", 0.3253, 0.7156, 0.5015], ["O", 0.1156, 0.6283, 0.9862], ["O", 0.0503, 0.6559, 0.7205], ["O", 0.0948, 0.5251, 0.7842], ["O", 0.7654, 0.4861, 0.6444], ["Hf", 0.9062, 0.8847, 0.8087], ["O", 0.3113, 0.5202, 0.8175], ["O", 0.1476, 0.8878, 0.7116], ["Al", 0.1975, 0.3906, 0.6108], ["O", 0.2454, 0.7427, 0.7717], ["O", 0.3239, 0.5765, 0.7178], ["O", 0.693, 0.7161, 0.7999], ["Al", 0.6421, 0.0907, 0.9214], ["O", 0.2799, 0.3431, 0.8885], ["Al", 0.0498, 0.7726, 0.6835], ["Hf", 0.7596, 0.098, 0.7606], ["Al", 0.9819, 0.4729, 0.8194], ["O", 0.432, 0.53, 0.8888], ["Hf", 0.4377, 0.8685, 0.8993], ["Hf", 0.739, 0.319, 0.831], ["Hf", 0.8337, 0.6465, 0.6053], ["Al", 0.3615, 0.7218, 0.734], ["O", 0.1846, 0.0485, 0.7977], ["O", 0.6888, 0.0297, 0.5623], ["O", 0.7807, 0.2889, 0.5152], ["O", 0.2887, 0.2597, 0.4997], ["O", 0.6999, 0.2045, 0.8888], ["O", 0.1462, 0.787, 0.6372], ["Al", 0.1618, 0.1797, 0.5184], ["O", 0.5683, 0.9382, 0.6389], ["Hf", 0.9227, 0.3702, 0.5497]]}, "definitions": "The barrier for holes is the channel's valence edge less the insulator's, and that for electrons is the insulator's conduction edge less the channel's. By our own rule, the glass's valence edge passes over one filled level for every 20 anions, which in oxides usually puts it 0.2 to 0.7 eV under the highest, and with nitrogen can put it further. Its conduction edge passes over up to as many empty levels that are spread over fewer than ten atoms.", "run_times": ["r²SCAN and HSE06 on the channel's crystal in our DFT code (8 atoms): 41 s on 16 vCPUs (AMD EPYC).", "melt, quench and vibrations of the glass with PET-MAD, 6 runs (110 atoms): 1,183 to 3,055 s each on 4 vCPUs (AMD EPYC, Intel Xeon).", "r²SCAN relaxation of the glass in our DFT code, 6 runs (110 atoms): 103 to 421 s each on 16 vCPUs (AMD EPYC, Intel Xeon).", "levels of the glass in our DFT code, once with HSE06 and twice with dielectric-dependent PBE0, 6 runs (110 atoms): 289 to 497 s each on 16 vCPUs (AMD EPYC).", "melt and quench of the insulator on the channel with PET-MAD, 10 runs (243 atoms): 685 to 2,517 s each on 16 vCPUs (AMD EPYC, Intel Xeon).", "r²SCAN relaxation of the stack in our DFT code, 10 runs (243 atoms): 217 to 329 s each on 16 vCPUs (AMD EPYC)."]}